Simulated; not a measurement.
{"formula": "RbNbO3", "space_group": "P4mm", "property": "point defect", "of": {"defect": "Tb on Rb's site"}, "method": {"name": "r²SCAN supercell at one k-point, searched from several starting structures in PBEsol, corrected for its size, and set against HSE06's band edges, with the 4f electrons of Tb held in the core, as many as Tb³⁺ has", "program": "VASP 6.6.1, with our DFT code for the band edges and the permittivity, and pydefect 0.10.1 for the correction", "known_error": "This sort of defect wasn't checked systematically, but donors' levels deeper than 0.1 eV were 0.4 eV from measured ones on average, and anion vacancies' 0.6 eV; any level at which the 4f shell of Tb gains or loses an electron is missing, and so is any charge that needs one; formation energies were 0.5 eV off for Schottky and Frenkel pairs, nearly all in halides, and a like calculation of neutral oxygen vacancies was 0.8 eV off."}, "notes": ["Charges from +2 to 0 were calculated, in a supercell of 50 atoms whose images lie 10.2 Å apart. There, at one mean-value k-point, away from Γ, VASP relaxed ten defect structures with PBEsol, and then, with r²SCAN, the best at each charge that the defect held. A relaxation stops, often at its first step in the second functional, once it is predicted to gain under 4 meV more in the first or 8 meV in the second, and that gain is counted. One that runs out of steps may have up to 50 meV left. The size correction (after Kumagai and Oba) uses a static permittivity of 6 to 42 by axis.", "The competing phases have Tb only as trivalent, so a real phase with another valence could raise the defect's least cost.", "Only the nearest neighbours are listed, so longer bonds may be left out. In such a compound of Nb, HSE06's gap may be too wide as well as too narrow, and the levels' depths err with it. The edges' error also passes into the formation energies of charged states, and of those with a shallow or localised carrier.", "The remaining notes are on the crystal's structure and ground state.", "The measured crystal that matches it was made under high pressure, and may be only metastable at normal pressure.", "A real form can lie above another if it is made at high pressure or temperature. DFT can also misrank two forms, as r²SCAN puts rutile above anatase, and hcp Co above bcc.", "The gap in r²SCAN is typically 20 to 30% too narrow, by our tests."], "caution": "Some of these results are doubtful; see the notes after them.", "structure": {"cell": {"a": 3.837, "c": 5.506}, "sites": [["Rb", "1a", 0, 0, 0], ["Nb", "1b", 0.5, 0.5, 0.5083], ["O", "1b", 0.5, 0.5, 0.1854], ["O", "2c", 0.5, 0, 0.5974]], "relaxed_in": "r²SCAN", "starting_structure": "a measured one from the Crystallography Open Database"}, "values": {"host_band_gap_eV": 3.06, "stable_charges": [2, 1, 0], "further_charges_may_be_stable": true, "transition_levels": [{"charges": "+2/+1", "above_valence_band_eV": 3.01, "below_conduction_band_eV": 0.06, "kind": "shallow donor"}, {"charges": "+1/0", "above_valence_band_eV": 3.05, "below_conduction_band_eV": 0.01, "kind": "shallow donor"}], "formation_energy_with_fermi_level_at_valence_band_top_eV": {"+2": -5.3, "+1": -2.29, "0": 0.76}, "formation_energy_with_fermi_level_in_mid_gap_eV": -2.24, "growth_for_these_energies": {"favours_the_defect": "most", "chemical_potentials_from_elements_at_0_K_eV": {"Tb": -3.71, "Rb": -0.58}, "in_equilibrium_with": ["solid Rb₃NbO₄ from Alexandria", "solid Rb₃Nb₅O₁₀ from our own calculations", "solid TbNbO₄ from the Materials Project"]}}, "ground_state": {"method": "r²SCAN", "program": "our DFT code", "energy_above_hull_meV_per_atom": 19, "magnetic_order": "none"}, "notes_on_the_results": {"notes": ["Aligned by the mean electrostatic potential, HSE06's valence-band top lies 0.70 eV below r²SCAN's, and its conduction-band bottom 0.30 eV above r²SCAN's, whose gap is 2.07 eV with the supercell's settings. Unless it is said below, a deep level stays put while those edges move, so its depth changes by that edge's shift.", "The level (+2/+1) is shallow: no deeper state of its electron was found by a search that began in PBEsol, and a hydrogen-like model with a calculated band mass of 0.51 free-electron masses binds it by roughly 0.056 eV. The level (+1/0) is shallow: no deeper state of its electron was found by a search that began in PBEsol, and a hydrogen-like model with a calculated band mass of 0.51 free-electron masses binds it by roughly 0.014 eV.", "At a charge of +2, it has 8 O at 2.32 to 2.61 Å, where Rb had 8 O at 2.90 to 2.93 Å, and lies 0.5 Å off the site.", "The 4f electrons of Tb are held in the core, so any band edge, level or trapping that they would bring is left out. No run was made at a negative charge, since the search stops where PBEsol shows no level of the defect's own for more electrons, so such a state isn't ruled out.", "O₂ is taken as no richer than at 1000 K and 1 bar, and all else is at 0 K. With the Fermi level less than 2.65 eV above the valence-band top its energy is below zero, so it would form until it had pushed the Fermi level back.", "The remaining notes are on the crystal's structure and ground state.", "The crystal's relaxation moved far from the starting structure.", "Its volume ends 17% larger and its cell's c ends 28% longer than in the measured structure from which it began, which is beyond the usual error.", "The crystal lies 19 meV per atom above another structure of this formula, a measured one (COD 1530739) in space group P-1."]}, "run_times": {"this_property": ["Our DFT code, r²SCAN single point (5 atoms, 100 k-points): 6 s on 4 vCPUs (Intel Xeon).", "Our DFT code, HSE06 single point with band energies (5 atoms, 108 k-points, bands at 2 k-points): 11 s on 16 vCPUs (AMD EPYC).", "Our DFT code, r²SCAN single point with band energies (5 atoms, 216 k-points, bands at 4 k-points): 11 s on 4 vCPUs (Intel Xeon).", "Our DFT code, r²SCAN DFPT Γ-point phonons, permittivity and Born charges with their ground state (5 atoms, 100 k-points, further k-points of its own for the field's response): 63 s on 4 vCPUs (Intel Xeon).", "pydefect, finite-size charge corrections, 6 runs: 2 s each on 4 vCPUs (Intel Xeon), summing to 12 s.", "Its runs, timed or not, include those on the perfect crystal, and any on an element, but not those behind its hull of competing phases."]}}